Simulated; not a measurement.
{"material": "amorphous Co₅₆P₁₉Ge₁₄Zr₁₁", "nominal_atomic_percent": {"Co": 56.0, "Ge": 14.0, "P": 19.0, "Zr": 11.0}, "how_its_cells_were_made": "The learned potential PET-OMat-S 1.0 cooled 4 melts of about 100 atoms (starting temperature 1900 to 2100 K) at 21 to 23 K/ps, with its pressure corrected to DFT's, to 45% of their starting temperature, and then to 300 K in a few ps. VASP, in r²SCAN at one k-point, with collinear spin from a ferromagnetic start, then relaxed each glass's atoms and volume at 0 K. So fast a quench leaves more disorder than a real glass has, and the composition may really crystallise or unmix.", "cell": "Number 3 of 4. One cell's values scatter about the glass's.", "atoms_in_the_cell": {"Co": 55, "Ge": 14, "P": 19, "Zr": 11}, "structure": {"method": "A learned potential's quench, relaxed in r²SCAN by VASP.", "cubic_cell_side_angstrom": 10.802, "positions_angstrom": {"Co": [[2.78, 10.17, 4.16], [8.58, 5.98, 4.58], [10.4, 2.09, 5.45], [2.94, 5.15, 3.26], [6.29, 8.35, 3.28], [6.02, 6.79, 7.59], [1.2, 3.78, 4.51], [2.36, 7.68, 9.06], [1.48, 1.58, 9.28], [10.62, 4.84, 6.34], [8.03, 0.27, 8.58], [2.49, 7.58, 4.65], [8.3, 4.29, 2.68], [6.22, 5.82, 3.81], [0.62, 7.31, 6.16], [2.81, 5.25, 9.29], [6.43, 0.05, 6.25], [9.44, 0.25, 3.72], [5.29, 3.66, 3.28], [7.83, 6.6, 2.23], [5.43, 5.21, 9.97], [0.91, 2.47, 0.87], [7.84, 4.67, 0.09], [0.1, 0.1, 0.16], [8.79, 8.56, 3.23], [4.56, 2.1, 6.77], [7.29, 10.55, 2.21], [9.72, 2.14, 7.67], [10.29, 3.44, 9.88], [4.64, 1.27, 0.05], [3.13, 6.62, 7.02], [4.27, 5.56, 5.28], [3.82, 3.0, 9.17], [5.82, 3.72, 5.8], [4.58, 10.26, 7.73], [0.97, 10.77, 2.35], [6.65, 2.68, 1.27], [10.42, 2.57, 3.0], [5.78, 1.42, 8.62], [8.31, 0.57, 0.31], [7.94, 2.59, 9.54], [6.99, 4.46, 8.19], [10.75, 8.48, 1.49], [0.41, 9.12, 4.29], [2.34, 2.03, 3.0], [10.3, 4.59, 1.17], [10.68, 10.49, 8.49], [9.56, 5.98, 9.75], [5.32, 10.66, 3.93], [8.33, 3.96, 6.18], [10.75, 8.25, 8.33], [5.4, 6.68, 1.39], [2.24, 1.46, 5.55], [5.93, 8.08, 9.76], [7.51, 8.16, 5.55]], "Ge": [[1.99, 8.49, 2.53], [3.92, 6.97, 10.56], [6.26, 10.46, 10.26], [7.39, 2.02, 6.96], [4.56, 4.76, 7.71], [1.14, 9.11, 10.2], [3.6, 3.18, 4.77], [6.99, 9.08, 7.74], [6.92, 8.42, 1.06], [4.99, 1.5, 2.4], [4.24, 7.11, 3.25], [9.01, 2.58, 1.17], [2.46, 0.76, 0.71], [0.83, 6.07, 8.22]], "P": [[1.72, 3.61, 10.0], [4.09, 0.19, 5.72], [9.67, 7.83, 5.11], [0.86, 1.11, 7.18], [9.32, 4.26, 8.15], [6.8, 5.71, 5.89], [1.88, 5.64, 5.4], [3.54, 0.85, 8.97], [1.35, 4.05, 2.29], [0.74, 0.55, 4.35], [4.26, 8.19, 8.22], [7.36, 10.09, 4.39], [9.66, 4.0, 4.47], [9.77, 1.29, 9.67], [6.36, 4.82, 1.72], [9.57, 6.7, 1.02], [9.56, 10.26, 1.75], [7.29, 6.38, 9.46], [5.9, 3.07, 10.07]], "Zr": [[4.89, 8.42, 5.56], [2.05, 9.48, 6.81], [8.89, 6.72, 7.34], [1.89, 3.54, 7.26], [3.81, 3.86, 0.95], [4.4, 9.62, 1.67], [8.99, 8.82, 10.1], [0.14, 6.29, 3.38], [9.36, 10.24, 6.3], [1.24, 6.33, 0.28], [7.57, 2.04, 4.07]]}}, "density": {"method": "The volume that VASP's r²SCAN gave after the learned potential's quench.", "known_error": "Against 31 measured amorphous metals it was 3% high on average, and its root-mean-square error in a change was 9%.", "g_per_cm3": 7.71}}